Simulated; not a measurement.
{"formula": "MnFe2O4", "space_group": "Fd-3m", "property": "the gap and the moments in HISS, a hybrid with two range separations", "method": {"name": "a middle-range hybrid, starting from the crystal as relaxed in r²SCAN+U (U = 1.7 eV on Mn and 2.5 eV on Fe)", "program": "dft", "run_in": "HISS", "in_general": "HISS has exact exchange only at middle range (Lucero et al., 2012). Spin–orbit coupling and zero-point motion are left out. Allowing for those, in our tests it usually beat HSE06 in main-group semiconductors above 1.5 eV (tetrahedral ones mostly within 0.3), copper and silver halides, and wide-gap ionic crystals, though there it stays too narrow. Narrower gaps were too wide, and transition-metal oxides' by up to 3 eV. The DFT code gives the levels and the moments, and our own scripts find the band edges among them.", "caveats": ["The authors of HISS fitted its three parameters partly to the band gaps of a small set of solids, and this crystal may have been among them.", "It is calculated as a normal spinel, with all the Mn on the tetrahedral sites. Real samples are partly inverted."]}, "notes": ["The DFT code calculated the crystal as relaxed in r²SCAN+U, with no atom moved and in its magnetic order, in HISS, which has exact exchange only at middle range, on PBE: at most 36%, where two electrons are 0.8 Å apart, and none where they meet or are far apart."], "values": {"band_gap_by_HISS_in_eV": 2.46, "excess_of_the_least_direct_gap_over_the_band_gap_by_HISS_in_eV": 0}, "structure": {"origin_choice": 2, "cell": {"a": 8.532}, "sites": [["Mn", "8a", 0.125, 0.125, 0.125], ["Fe", "16d", 0.5, 0.5, 0.5], ["O", "32e", 0.2613, 0.2613, 0.2613]], "relaxed_in": "r²SCAN+U (U = 1.7 eV on Mn and 2.5 eV on Fe)", "starting_structure": "a measured one from the Crystallography Open Database"}, "notes_on_the_results": {"notes": ["Band gap (HISS): 2.46 eV, direct, at Γ. Both edges belong to the minority spin. r²SCAN+U's own gap is 1.03 eV, and direct.", "Moments in HISS: Mn 4.02 (3.93 before), Fe 4.10 (3.99 before), O 0.24 (0.26 before) μB, with a net moment of 5.00 μB per formula unit."]}, "run_times": {"this_calculation": ["HISS single point (14 atoms, 4×4×4 k-mesh, spin-polarised): 36 s on 16 vCPUs (Intel Xeon)."]}}